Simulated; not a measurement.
{"title": "First ligand exchange, on hydroxylated hexagonal La₂O₃(0001), with 10.0 OH per nm²: Hf(NEtMe)₄ binds at O–H and loses NEtMe as HNEtMe", "sort": "first ligand exchange", "process": "Steps of this sort occur in a precursor's half-cycle of atomic layer deposition. These molecules and this surface are one of many combinations that were calculated for comparison, and need not be a working process.", "equation": "O–H* + Hf(NEtMe)₄ → O–Hf(NEtMe)₃* + HNEtMe", "notation": "A star marks what is bound to the surface. NEtMe is ethylmethylamido.", "surface": "hydroxylated hexagonal La₂O₃(0001), with 10.0 OH per nm²", "molecules": ["Hf(NEtMe)₄, tetrakis(ethylmethylamido)hafnium (TEMAH)", "HNEtMe, ethylmethylamine"], "series": [{"series": "on several surfaces: Hf(NEtMe)₄ binds at X–H and loses NEtMe as HNEtMe", "what_changes": "the surface", "here": "hydroxylated hexagonal La₂O₃(0001), with 10.0 OH per nm²"}, {"series": "on hydroxylated hexagonal La₂O₃(0001), with 10.0 OH per nm²: M(NEtMe)₄ binds at O–H and loses NEtMe as HNEtMe", "what_changes": "the central atom M", "here": "Hf"}, {"series": "on hydroxylated hexagonal La₂O₃(0001), with 10.0 OH per nm²: HfL₄ binds at O–H and loses L as HL", "what_changes": "the ligand L", "here": "NEtMe"}, {"series": "on hydroxylated hexagonal La₂O₃(0001), with 10.0 OH per nm²: Hf(NEtMe)₄ loses one NEtMe after another, the first as it arrives from the gas", "what_changes": "the number of ligands already lost", "here": 0}], "method": {"slab": "The slab was cut from the bulk crystal, with 2 layers of five planes, of which the lowest is held. Water was split on it, at places that were sought with the learned potential PET-MAD and ranked in r²SCAN+rVV10. Its top layer is an oxyhydroxide, with one OH in twelve buried. Its back is bare and relaxed. The cell has r²SCAN+rVV10's own lattice constants. The ending has many forms. This is the lowest that a search found in this cell, and an adsorbate may bring about a lower one. For this record DFT relaxed all but the 45 held atoms of the slab's 108 (La₃₆H₁₂O₆₀), in a periodic cell of 11.79 by 11.79 Å at 120° (1.20 nm²) that is 32.5 Å high.", "dft": "Plane-wave PAW DFT in our DFT code, with a cutoff of 540 eV (around which the plane waves fade out), the Γ point alone, Gaussian smearing of 0.01 eV and a dipole correction. Each gas is one molecule in a box, at the same cutoff. Structures were converged on r²SCAN+rVV10's own forces, to 0.03 eV/Å unless a doubt says otherwise, by our optimiser, in which a learned potential only chooses the next point. Each energy is then a single point with a search for lower electronic states, magnetic ones included. The values in HSE06-D3(BJ), rev-vdW-DF2, RPBE and ωB97M-V are such single points on r²SCAN+rVV10's structures, and not those methods' own minima or saddles. RPBE has no dispersion term, so can put a state that dispersion binds, as it does a large adsorbed molecule, far too high.", "search": "Paths were searched with the potential PET-MAD (PET-MAD-S 1.6, learned from r²SCAN without spin), with D3(BJ) added. From 32 choices of reacting atoms it relaxed 288 poses with the bonds half made, tried to climb from 34 of them to saddles, and drove the bonds from 20 other starts, and found 47 paths, repeats included. The choices were of these sorts: at an OH bonded to two La, with that group's own hydrogen; at an OH bonded to three La, with that group's own hydrogen; at an OH bonded to three La, with the proton of a neighbour, an OH bonded to two La; at an OH bonded to two La, with the proton of a neighbour, an OH bonded to three La; at an OH bonded to three La, with that group's own hydrogen, from a start that also touches an OH bonded to three La. A second learned potential made 192 further searches for saddles and relaxed 200 poses of the adsorbed gas. The path that is given began as the second potential's proposal. 9 of the lowest paths were then tried in DFT. The record gives one that runs downhill from the gas if there is one, and otherwise the lowest, preferring those without side reactions. Each saddle has a negative curvature in DFT, and was followed down on both sides. A lower path, or another reaction altogether, may exist. Any barrier between the gas and the path's start wasn't searched for in DFT.", "zero_point_terms": "They are harmonic, from the vibrations of 19 atoms at and around the reacting bonds, with all the others held. Each is for r²SCAN+rVV10's own states, and needn't suit a method whose value is between others. None is given for a value whose free molecule isn't wholly among those atoms.", "warnings": "The optimiser's points go through the program's interface for dynamics, which can warn of a trajectory's energy whenever the search jumps to an unrelated structure. A real change of electronic state at a given structure shows against its single point, and is then listed as a doubt."}, "known_errors": ["This sort of step missed our check against measurements. Against 4 measured apparent activation energies, of silanes with silica's OH and of water with Al–CH₃, with zero-point terms added, r²SCAN+rVV10 was off by 0.27 eV on average (31% of their mean size), and too low in 2. On the same structures the error was 0.26 eV (30%) in HSE06-D3(BJ), 0.28 eV (33%) in rev-vdW-DF2, 0.48 eV (56%) in RPBE. Of 5 differences over 0.3 eV between those cases, r²SCAN+rVV10 had the right sign in 3, and was off by 0.45 eV (55%) on average. One reference was measured in supercritical CO₂, and one is our slope through two measured rates. No barrier of a metal precursor, or on a nitride, was checked. As a rough test of energies, one molecule's ligand exchanges in r²SCAN+rVV10 released this share of a whole cycle's measured heat, which includes the film's condensation: 72% for Al₂O₃.", "In 97 random steps of this kind, searched with one potential, a second search with twice the tries found a path more than 0.1 eV lower, or one with no barrier, in 16, where barriers averaged 0.9 eV. Three slower ones hadn't ended, and neither search can find a mechanism that wasn't among its routes.", "On our structures, mostly of non-metals, VASP's single points repeated 133 of r²SCAN+rVV10's barriers to 0.008 eV on average (1% of their mean size), and 159 reaction energies to 0.012 eV (1%). A finer k-mesh moved such values by under 0.01 eV on average (under 1%), and by 0.17 eV at most.", "Energies are electronic ones, extrapolated to no smearing, with no zero-point, thermal or entropy terms and no spin–orbit coupling. They hold for this slab and coverage, and the slab's size wasn't varied for this case."], "doubts": ["Some of these results are doubtful; see the notes after them."], "reacting_bonds": {"site_and_mechanism": "at an OH bonded to three La, with the proton of a neighbour, an OH bonded to two La", "bonds_to_form": ["H104–N112", "Hf109–O93"], "bonds_to_break": ["O101–H104"], "pairs_that_the_search_drew_together": ["H96–O101"], "bonds_free_to_break_or_stay": ["Hf109–N112", "O93–H96"]}, "outcome": "One saddle was found on the path. The path's largest rise is from the path's end to the products apart.", "values": [{"quantity": "barrier", "definition": "The energy of the saddle less that of the path's start.", "eV": {"HSE06-D3(BJ)": 0.27, "rev-vdW-DF2": 0.25, "RPBE": 0.42, "ωB97M-V": 0.39}, "zero_point_term_to_add_eV": {"r²SCAN+rVV10": -0.1}}, {"quantity": "saddle's energy from the gas", "definition": "The energy of the saddle less that of the reactants apart. It's negative where the saddle lies below the gas's level.", "eV": {"r²SCAN+rVV10": -1.69, "HSE06-D3(BJ)": -1.93, "rev-vdW-DF2": -1.26, "RPBE": 1.65, "ωB97M-V": -1.68}, "agreement": "The slab's 4 methods with dispersion agree on the sign, and span 0.67 eV, or 40% of r²SCAN+rVV10's value. RPBE, without dispersion, has the opposite sign to r²SCAN+rVV10."}, {"quantity": "reverse barrier", "definition": "The energy of the saddle less that of the path's end.", "eV": {"r²SCAN+rVV10": 1.11, "HSE06-D3(BJ)": 1.18, "rev-vdW-DF2": 1.14, "RPBE": 1.25, "ωB97M-V": 1.16}, "agreement": "The slab's 4 methods with dispersion span 0.07 eV, or 6% of r²SCAN+rVV10's value.", "zero_point_term_to_add_eV": {"r²SCAN+rVV10": -0.14}}, {"quantity": "largest rise", "definition": "Each method's own largest rise from one state to a later one, between the reactants and the products, among the states that it calculated. In r²SCAN+rVV10 it's from the path's end to the products apart.", "eV": {"HSE06-D3(BJ)": 0.44, "rev-vdW-DF2": 0.34, "RPBE": 1.65, "ωB97M-V": 0.41}}, {"quantity": "adsorption energy"}, {"quantity": "reaction energy", "definition": "The energy of the products apart less that of the reactants apart. It's negative where the step releases energy. The surface after was relaxed from this path's end, and may not be in its lowest form.", "eV": {"r²SCAN+rVV10": -2.36, "HSE06-D3(BJ)": -2.67, "rev-vdW-DF2": -2.05, "RPBE": -0.59, "ωB97M-V": -2.43}, "agreement": "The slab's 4 methods with dispersion agree on the sign, and span 0.62 eV, or 26% of r²SCAN+rVV10's value. RPBE, without dispersion, has the same sign as r²SCAN+rVV10."}, {"quantity": "reaction energy to the lowest product found", "definition": "The same equation's energy, to the lowest product of a separate search over sites and conformers, which a learned potential proposed and DFT relaxed. No path to that product was calculated. This case's series take this value. Its route or site, before it relaxed: at an OH bonded to two La, with the proton of a neighbour, an OH bonded to three La. In it O89 is bonded to H104, La75, La77 and La80; O101 is bonded to Hf109, La80 and La78; H104 is bonded to O89; Hf109 is bonded to O101, N124, N136, N148 and O93.", "eV": {"r²SCAN+rVV10": -2.53, "HSE06-D3(BJ)": -2.85, "rev-vdW-DF2": -2.24, "RPBE": -0.82, "ωB97M-V": -2.59}, "agreement": "The slab's 4 methods with dispersion agree on the sign, and span 0.61 eV, or 24% of r²SCAN+rVV10's value. RPBE, without dispersion, has the same sign as r²SCAN+rVV10."}, {"quantity": "reaction energy before anything leaves", "definition": "The energy of the path's end less that of the reactants apart.", "eV": {"r²SCAN+rVV10": -2.8, "HSE06-D3(BJ)": -3.1, "rev-vdW-DF2": -2.39, "RPBE": 0.4, "ωB97M-V": -2.84}, "agreement": "The slab's 4 methods with dispersion agree on the sign, and span 0.71 eV, or 25% of r²SCAN+rVV10's value. RPBE, without dispersion, has the opposite sign to r²SCAN+rVV10."}, {"quantity": "desorption energy of what leaves", "definition": "The energy of the products apart less that of the path's end. It includes the surface's relaxation afterwards, and no barrier to it was searched for.", "eV": {"HSE06-D3(BJ)": 0.44, "rev-vdW-DF2": 0.34, "RPBE": -0.99, "ωB97M-V": 0.41}}], "rate_constants": {"about": "log₁₀ of rates in s⁻¹ over one saddle at one site, by harmonic transition-state theory. Each takes its method's energies, and r²SCAN+rVV10's quantum vibrations of the atoms that the zero-point terms cover, with those under 50 cm⁻¹ raised to that. The spread is that of the methods with dispersion. It isn't the whole error, since tunnelling, other paths, anharmonic motion and the other atoms' entropy are left out. None is given where a barrier is too low for the theory, or from a molecule that the method binds by under 3kT. They haven't been checked against measurements, and aren't rates of growth or etching.", "tables": [{"of": "From the path's start over the saddle. The molecule can desorb instead, so this doesn't rank gases by how readily they react. Another stretch of the step rises by more than this barrier, so the whole step can be slower.", "rates": [{"celsius": 100, "log10_per_second": {"r²SCAN+rVV10": 10.3, "HSE06-D3(BJ)": 10.5, "rev-vdW-DF2": 10.7, "RPBE": null, "ωB97M-V": 8.7}, "spread_in_decades": 2.0}, {"celsius": 200, "log10_per_second": {"r²SCAN+rVV10": 10.8, "HSE06-D3(BJ)": 11.0, "rev-vdW-DF2": 11.1, "RPBE": null, "ωB97M-V": 9.6}, "spread_in_decades": 1.5}, {"celsius": 300, "log10_per_second": {"r²SCAN+rVV10": 11.2, "HSE06-D3(BJ)": 11.3, "rev-vdW-DF2": 11.4, "RPBE": null, "ωB97M-V": 10.2}, "spread_in_decades": 1.2}, {"celsius": 400, "log10_per_second": {"r²SCAN+rVV10": 11.4, "HSE06-D3(BJ)": 11.5, "rev-vdW-DF2": 11.6, "RPBE": null, "ωB97M-V": 10.6}, "spread_in_decades": 1.0}]}, {"of": "Backwards from the path's end over the saddle. The molecule can desorb instead, so this doesn't rank gases by how readily they react.", "rates": [{"celsius": 100, "log10_per_second": {"r²SCAN+rVV10": -0.8, "HSE06-D3(BJ)": -1.7, "rev-vdW-DF2": -1.2, "RPBE": null, "ωB97M-V": -1.5}, "spread_in_decades": 0.9}, {"celsius": 200, "log10_per_second": {"r²SCAN+rVV10": 2.0, "HSE06-D3(BJ)": 1.3, "rev-vdW-DF2": 1.7, "RPBE": null, "ωB97M-V": 1.4}, "spread_in_decades": 0.7}, {"celsius": 300, "log10_per_second": {"r²SCAN+rVV10": 3.8, "HSE06-D3(BJ)": 3.2, "rev-vdW-DF2": 3.6, "RPBE": null, "ωB97M-V": 3.3}, "spread_in_decades": 0.6}, {"celsius": 400, "log10_per_second": {"r²SCAN+rVV10": 5.1, "HSE06-D3(BJ)": 4.6, "rev-vdW-DF2": 4.9, "RPBE": null, "ωB97M-V": 4.7}, "spread_in_decades": 0.5}]}]}, "states": {"about": "All of these are r²SCAN+rVV10's, unless a key names another method. An atom's number is its place in the cell, and a bonded neighbour is any atom within about 1.3 times the sum of the covalent radii, which at a saddle can be a mere contact. Energies count from the surface before the step, with any arriving gas far away. An imaginary wavenumber is from DFT's curvature along a direction that the optimiser's model gave, so its size is a lower limit. Stiff vibrations are the harmonic ones above 1300 cm⁻¹, of the atoms around the reacting bonds alone. A slab's gap and edges are those of the whole thin slab at its k-points, surface states and underside included, so they aren't the material's own. Where a molecule has no bound empty level, its LUMO is a state of its box. The dipole is the whole cell's, and is positive where its positive end is on top.", "in_order": [{"state": "the surface before the step", "is": "a minimum", "lengths_Å": {"O101–H104": 0.96, "H96–O101": 2.12, "O93–H96": 0.97}, "stiff_vibrations_per_cm": [3706, 3829], "bonded_neighbours_Å": {"O93": "H96 0.97, La74 2.48, La78 2.57", "H96": "O93 0.97", "O101": "H104 0.96, La80 2.48, La78 2.50", "H104": "O101 0.96"}, "bader_charges_e": {"O93": -1.32, "H96": 0.56, "O101": -1.28, "H104": 0.52}, "gap_eV": {"r²SCAN+rVV10": 3.76, "HSE06-D3(BJ)": 4.39}, "band_edges_from_the_vacuum_eV": {"r²SCAN+rVV10": {"highest_filled": -4.61, "lowest_empty": -0.85}, "HSE06-D3(BJ)": {"highest_filled": -5.22, "lowest_empty": -0.83}}, "dipole_e_Å": 0.69}, {"state": "the arriving gas", "is": "a molecule of HfC₁₂H₃₂N₄", "lengths_Å": {"Hf109–N112": 2.04}, "bonded_neighbours_Å": {"Hf109": "N124 2.03, N112 2.04, N148 2.05, N136 2.05", "N112": "C113 1.45, C111 1.45, Hf109 2.04"}, "bader_charges_e": {"Hf109": 2.41, "N112": -1.27}, "homo_lumo_gap_eV": {"r²SCAN+rVV10": 4.32, "HSE06-D3(BJ)": 4.78}}, {"state": "the path's start", "is": "a minimum", "energy_eV": -1.97, "lengths_Å": {"H104–N112": 2.28, "Hf109–O93": 2.23, "O101–H104": 0.96, "H96–O101": 3.44, "Hf109–N112": 2.13, "O93–H96": 0.96}, "bonded_neighbours_Å": {"O93": "H96 0.96, Hf109 2.23, La74 2.59, La78 2.81", "H96": "O93 0.96", "O101": "H104 0.96, Hf109 2.31, La78 2.54, La80 2.62", "H104": "O101 0.96", "Hf109": "N124 2.12, N112 2.13, N136 2.16, N148 2.25, O93 2.23, O101 2.31", "N112": "C113 1.44, C111 1.45, Hf109 2.13"}, "bader_charges_e": {"O93": -1.29, "H96": 0.54, "O101": -1.3, "H104": 0.55, "Hf109": 2.57, "N112": -1.24, "sum over the atoms from the gas": -0.06}, "gap_eV": {"r²SCAN+rVV10": 2.75, "HSE06-D3(BJ)": 3.51}, "dipole_e_Å": -0.03, "other_bonds_since_the_reactants": "O101–Hf109 formed"}, {"state": "the saddle", "is": "a saddle", "energy_eV": -1.69, "lengths_Å": {"H104–N112": 1.33, "Hf109–O93": 2.2, "O101–H104": 1.17, "H96–O101": 3.46, "Hf109–N112": 2.41, "O93–H96": 0.96}, "angles_deg": {"O101–H104–N112": 147, "Hf109–N112–H104": 68, "N112–Hf109–O93": 137, "H96–O93–Hf109": 114}, "imaginary_wavenumber_per_cm": 800, "bonded_neighbours_Å": {"O93": "H96 0.96, Hf109 2.20, La74 2.60, La78 2.70", "H96": "O93 0.96", "O101": "H104 1.17, Hf109 2.16, La78 2.53, La80 2.59", "H104": "O101 1.17, N112 1.33, Hf109 2.28", "Hf109": "N124 2.12, N136 2.14, N148 2.22, N112 2.41, O101 2.16, O93 2.20, H104 2.28", "N112": "H104 1.33, C113 1.45, C111 1.46, Hf109 2.41"}, "bader_charges_e": {"O93": -1.28, "H96": 0.55, "O101": -1.35, "H104": 0.55, "Hf109": 2.56, "N112": -1.22}, "gap_eV": {"r²SCAN+rVV10": 2.82, "HSE06-D3(BJ)": 3.52}, "dipole_e_Å": 0.22, "other_bonds_since_the_reactants": "O101–Hf109 formed"}, {"state": "the path's end", "is": "a minimum", "energy_eV": -2.8, "lengths_Å": {"H104–N112": 1.02, "Hf109–O93": 2.15, "O101–H104": 3.04, "H96–O101": 3.6, "Hf109–N112": 4.09, "O93–H96": 0.97}, "bonded_neighbours_Å": {"O93": "H96 0.97, Hf109 2.15, La74 2.53, La78 2.82", "H96": "O93 0.97", "O101": "Hf109 1.91, La78 2.55, La80 2.80", "H104": "N112 1.02", "Hf109": "O101 1.91, O93 2.15, N124 2.13, N136 2.14, N148 2.23", "N112": "H104 1.02, C113 1.46, C111 1.46"}, "bader_charges_e": {"O93": -1.31, "H96": 0.57, "O101": -1.31, "H104": 0.39, "Hf109": 2.54, "N112": -1.06}, "gap_eV": {"r²SCAN+rVV10": 3.08, "HSE06-D3(BJ)": 3.78}, "dipole_e_Å": 0.35, "other_bonds_since_the_reactants": "O101–Hf109 formed"}, {"state": "the surface after the step", "is": "a minimum", "lengths_Å": {"Hf109–O93": 2.19, "H96–O101": 3.56, "O93–H96": 0.96}, "stiff_vibrations_per_cm": [3783], "bonded_neighbours_Å": {"O93": "H96 0.96, Hf109 2.19, La74 2.55, La78 2.68", "H96": "O93 0.96", "O101": "Hf109 1.93, La78 2.51, La80 2.51", "Hf109": "O101 1.93, O93 2.19, N124 2.10, N136 2.11, N148 2.16"}, "bader_charges_e": {"O93": -1.31, "H96": 0.56, "O101": -1.32, "Hf109": 2.53}, "gap_eV": {"r²SCAN+rVV10": 3.24, "HSE06-D3(BJ)": 3.91}, "band_edges_from_the_vacuum_eV": {"r²SCAN+rVV10": {"highest_filled": -4.37, "lowest_empty": -1.14}, "HSE06-D3(BJ)": {"highest_filled": -4.96, "lowest_empty": -1.04}}, "dipole_e_Å": 0.33, "other_bonds_since_the_reactants": "O101–Hf109 formed"}, {"state": "the leaving gas", "is": "a molecule of C₃H₉N", "lengths_Å": {"H104–N112": 1.01}, "bonded_neighbours_Å": {"H104": "N112 1.01", "N112": "H104 1.01, C113 1.45, C111 1.45"}, "bader_charges_e": {"H104": 0.33, "N112": -1.03}, "homo_lumo_gap_eV": {"r²SCAN+rVV10": 5.15, "HSE06-D3(BJ)": 5.6}}]}, "structures": {"about": "Positions in Å of the reacting groups and the atoms that hold them, with the vacuum along +z. The slab is periodic in its plane, so two bonded atoms may be printed a cell apart. The minima and saddles are r²SCAN+rVV10's.", "the path's start": "La74 2.04 8.00 15.96; La78 0.02 10.99 15.76; La80 -2.03 7.99 15.95; O93 1.37 9.65 17.83; H96 2.23 10.07 17.99; O101 -1.19 9.79 17.66; H104 -2.03 10.15 17.98; Hf109 0.04 9.88 19.61; C110 -3.68 11.52 21.20; C111 -2.40 10.71 21.41; N112 -1.99 9.94 20.25; C113 -2.98 8.93 19.94; H114 -3.59 12.15 20.31; H115 -4.56 10.89 21.08; H116 -3.87 12.17 22.06; H117 -2.53 10.05 22.29; H118 -1.59 11.40 21.67; H119 -2.61 8.25 19.16; H120 -3.22 8.30 20.82; H121 -3.94 9.34 19.60; C122 0.70 8.62 23.59; C123 1.50 9.07 22.37; N124 0.87 10.10 21.55; C125 0.81 11.31 22.34; H126 -0.31 8.33 23.30; H127 0.62 9.40 24.36; H128 1.18 7.75 24.06; H129 2.48 9.44 22.73; H130 1.72 8.20 21.76; H131 0.24 11.19 23.26; H132 0.34 12.12 21.79; H133 1.82 11.65 22.64; C134 -1.00 5.70 20.05; C135 -0.39 6.95 20.69; N136 0.43 7.77 19.79; C137 1.71 7.13 19.57; H138 -0.22 5.03 19.66; H139 -1.65 5.96 19.22; H140 -1.58 5.14 20.79; H141 -1.19 7.57 21.10; H142 0.22 6.63 21.56; H143 2.40 7.84 19.10; H144 1.65 6.25 18.92; H145 2.18 6.79 20.51; C146 3.03 11.88 19.80; C147 1.78 12.75 19.77; N148 0.57 12.05 19.37; C149 -0.52 13.01 19.47; H150 3.89 12.44 20.18; H151 3.30 11.51 18.81; H152 2.86 11.02 20.45; H153 1.96 13.62 19.09; H154 1.66 13.21 20.76; H155 -0.44 13.83 18.72; H156 -0.55 13.51 20.45; H157 -1.49 12.52 19.36", "the saddle": "La74 2.00 8.00 15.93; La78 0.01 10.99 15.75; La80 -2.07 8.00 15.97; O93 1.25 9.69 17.76; H96 2.09 10.14 17.90; O101 -1.35 9.90 17.58; H104 -2.20 10.14 18.33; Hf109 -0.19 9.97 19.40; C110 -4.83 11.36 19.67; C111 -3.38 11.29 20.16; N112 -2.58 10.20 19.61; C113 -3.10 8.91 20.02; H114 -4.89 11.43 18.58; H115 -5.41 10.49 19.97; H116 -5.32 12.24 20.09; H117 -3.39 11.23 21.26; H118 -2.89 12.24 19.91; H119 -2.53 8.10 19.54; H120 -3.04 8.76 21.11; H121 -4.16 8.76 19.74; C122 0.16 9.02 23.69; C123 0.81 9.60 22.44; N124 -0.09 10.24 21.50; C125 -0.76 11.35 22.14; H126 -0.65 8.33 23.42; H127 -0.26 9.80 24.33; H128 0.89 8.47 24.28; H129 1.58 10.33 22.77; H130 1.36 8.81 21.92; H131 -1.53 11.05 22.86; H132 -1.25 11.99 21.41; H133 -0.04 11.99 22.70; C134 -0.83 5.83 20.17; C135 -0.29 7.14 20.75; N136 0.45 7.97 19.80; C137 1.78 7.43 19.64; H138 -0.04 5.20 19.76; H139 -1.54 6.01 19.36; H140 -1.34 5.25 20.95; H141 -1.11 7.72 21.18; H142 0.36 6.89 21.61; H143 2.38 8.07 18.99; H144 1.79 6.42 19.19; H145 2.31 7.35 20.60; C146 2.98 11.20 19.98; C147 1.90 12.27 20.06; N148 0.71 11.99 19.26; C149 -0.14 13.16 19.35; H150 3.79 11.45 20.67; H151 3.42 11.12 18.98; H152 2.60 10.22 20.27; H153 2.34 13.24 19.74; H154 1.62 12.41 21.11; H155 0.15 13.95 18.62; H156 -0.12 13.63 20.34; H157 -1.19 12.93 19.15", "the path's end": "La74 1.98 7.98 15.85; La78 0.01 11.01 15.68; La80 -2.10 8.01 16.02; O93 1.37 9.60 17.70; H96 2.25 10.00 17.80; O101 -1.35 10.15 17.66; H104 -3.25 9.64 19.98; Hf109 -0.15 10.05 19.15; C110 -5.97 11.27 18.92; C111 -4.64 11.05 19.60; N112 -4.20 9.65 19.59; C113 -5.06 8.77 20.36; H114 -6.00 10.76 17.96; H115 -6.80 10.89 19.51; H116 -6.14 12.34 18.76; H117 -4.68 11.44 20.63; H118 -3.86 11.62 19.09; H119 -4.59 7.79 20.46; H120 -5.27 9.15 21.38; H121 -6.02 8.64 19.85; C122 -2.37 9.59 22.93; C123 -1.08 10.01 22.23; N124 -1.27 10.54 20.89; C125 -1.77 11.90 20.98; H126 -2.86 8.78 22.39; H127 -3.07 10.42 23.01; H128 -2.16 9.24 23.95; H129 -0.56 10.75 22.86; H130 -0.41 9.14 22.18; H131 -2.76 11.97 21.45; H132 -1.88 12.35 19.98; H133 -1.10 12.55 21.55; C134 -1.42 5.93 19.91; C135 -1.06 7.32 20.47; N136 0.04 8.01 19.81; C137 1.31 7.35 20.05; H138 -0.57 5.25 19.94; H139 -1.76 5.99 18.88; H140 -2.22 5.49 20.52; H141 -1.95 7.95 20.42; H142 -0.84 7.20 21.54; H143 2.12 7.89 19.56; H144 1.33 6.32 19.66; H145 1.55 7.29 21.13; C146 2.46 10.52 20.76; C147 1.99 11.92 20.41; N148 1.00 11.95 19.35; C149 0.56 13.33 19.21; H150 3.21 10.55 21.56; H151 2.93 10.02 19.91; H152 1.64 9.89 21.13; H153 2.87 12.54 20.14; H154 1.59 12.39 21.33; H155 1.42 13.99 18.96; H156 0.13 13.75 20.13; H157 -0.17 13.44 18.40"}, "notes_on_the_results": {"doubts": ["In the saddle the molecule comes within 2.8 Å of its periodic image, so the values are those of a crowded layer."]}, "run_times": ["search for the step's paths with the learned potential PET-MAD and D3(BJ) (157 atoms): 11,486 s on 16 vCPUs (AMD EPYC).", "first guesses at the step's saddles with the learned potential PET-MAD and D3(BJ) (157 atoms): 1,322 s on 16 vCPUs (AMD EPYC).", "searches for saddles and their ends with a learned potential, and not DFT, 3 runs (157 atoms): 44 to 381 s each on one shared H100.", "turning groups about their bonds, with no energies: 4 s on 4 vCPUs (AMD EPYC).", "relaxations with a learned potential, and not DFT, 2 runs (144 to 157 atoms): 31 to 64 s each on one shared H100.", "checks of the proposed structures with the learned potential PET-MAD and D3(BJ), 2 runs (157 atoms): 199 to 1,940 s each on 8 vCPUs (AMD EPYC).", "r²SCAN+rVV10 relaxation in our DFT code, with the learned potential PET-MAD choosing the steps, 11 runs (108 to 157 atoms): 85 to 208 s each on 16 vCPUs (AMD EPYC, Intel Xeon).", "r²SCAN+rVV10 single point in our DFT code, with a search for lower electronic states, 14 runs (108 to 157 atoms): 92 to 291 s each on 16 vCPUs (AMD EPYC, AMD EPYC 9755, Intel Xeon).", "r²SCAN+rVV10 relaxation of a molecule in our DFT code, with the learned potential PET-MAD choosing the steps (49 atoms): 60 s on 16 vCPUs (AMD EPYC).", "r²SCAN+rVV10 single point of a molecule in our DFT code, with a search for lower electronic states (49 atoms): 68 s on 16 vCPUs (AMD EPYC).", "r²SCAN+rVV10 search for saddles and their ends in our DFT code, with the learned potential PET-MAD choosing the steps (157 atoms): 3,954 s on 16 vCPUs (Intel Xeon).", "search for the lowest product with the learned potential PET-MAD and D3(BJ) (157 atoms): 1,273 s on 16 vCPUs (AMD EPYC).", "r²SCAN+rVV10 relaxation of a molecule in our DFT code, with the learned potential PET-MAD choosing the steps, 2 runs (13 atoms): 31 to 57 s each on 8 vCPUs (AMD EPYC, Intel Xeon).", "r²SCAN+rVV10 single point of a molecule in our DFT code, with a search for lower electronic states, 2 runs (13 atoms): 27 to 67 s each on 8 vCPUs (AMD EPYC, Intel Xeon).", "rev-vdW-DF2 single point in our DFT code, with a search for lower electronic states, 2 runs (108 to 144 atoms): 62 to 83 s each on 16 vCPUs (AMD EPYC).", "RPBE single point in our DFT code, with a search for lower electronic states, 2 runs (108 to 144 atoms): 112 to 124 s each on 16 vCPUs (Intel Xeon).", "HSE06-D3(BJ) single point in our DFT code, with a search for lower electronic states, 2 runs (108 to 144 atoms): 346 to 893 s each on 16 vCPUs (AMD EPYC, Intel Xeon).", "ωB97M-V single point in our DFT code, with a search for lower electronic states, 2 runs (108 to 144 atoms): 1,806 to 3,225 s each on 16 vCPUs (Intel Xeon).", "rev-vdW-DF2 single point of a molecule in our DFT code, with a search for lower electronic states (49 atoms): 34 s on 16 vCPUs (AMD EPYC).", "RPBE single point of a molecule in our DFT code, with a search for lower electronic states (49 atoms): 22 s on 16 vCPUs (AMD EPYC).", "HSE06-D3(BJ) single point of a molecule in our DFT code, with a search for lower electronic states (49 atoms): 12 s on one H200.", "ωB97M-V single point of a molecule in our DFT code, with a search for lower electronic states (49 atoms): 25 s on one H200.", "rev-vdW-DF2 single point of a molecule in our DFT code, with a search for lower electronic states (13 atoms): 27 s on 8 vCPUs (Intel Xeon).", "RPBE single point of a molecule in our DFT code, with a search for lower electronic states (13 atoms): 16 s on 8 vCPUs (Intel Xeon).", "HSE06-D3(BJ) single point of a molecule in our DFT code, with a search for lower electronic states (13 atoms): 33 s on 8 vCPUs (Intel Xeon).", "ωB97M-V single point of a molecule in our DFT code, with a search for lower electronic states (13 atoms): 69 s on 8 vCPUs (AMD EPYC).", "rev-vdW-DF2 single points on 4 structures in our DFT code, with a search for lower electronic states (157 atoms): 693 s on 16 vCPUs (Intel Xeon).", "RPBE single points on 4 structures in our DFT code, with a search for lower electronic states (157 atoms): 269 s on 16 vCPUs (AMD EPYC).", "HSE06-D3(BJ) single points on 4 structures in our DFT code, with a search for lower electronic states (157 atoms): 2,367 s on 16 vCPUs (Intel Xeon).", "ωB97M-V single points on 4 structures in our DFT code, with a search for lower electronic states (157 atoms): 9,366 s on 16 vCPUs (Intel Xeon).", "r²SCAN+rVV10 force constants by finite differences in our DFT code, 6 runs (49 to 157 atoms): 534 to 2,346 s each on 16 vCPUs (AMD EPYC, Intel Xeon).", "r²SCAN+rVV10 force constants by finite differences in our DFT code (13 atoms): 217 s on 8 vCPUs (AMD EPYC)."]}